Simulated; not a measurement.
{"formula": "MgCdTe2", "space_group": "P3m1", "property": "point defect", "of": {"defect": "Mg vacancy"}, "method": {"name": "r²SCAN+rVV10 supercell at one k-point, searched from several starting structures in PBEsol, corrected for its size, and set against HSE06's band edges", "program": "VASP 6.6.1, with our DFT code for the band edges and the permittivity, and pydefect 0.10.1 for the correction", "known_error": "This sort of defect wasn't checked systematically, but donors' levels deeper than 0.1 eV were 0.4 eV from measured ones on average, and anion vacancies' 0.6 eV, and localised holes were up to 0.8 eV too deep; formation energies were 0.5 eV off for Schottky and Frenkel pairs, nearly all in halides, and a like calculation of neutral oxygen vacancies was 0.8 eV off."}, "notes": ["Charges from +4 to −2 were calculated, in a supercell of 48 atoms whose images lie 11.8 Å apart. There, at one mean-value k-point, away from Γ, VASP relaxed 40 defect structures with PBEsol, and then, with r²SCAN+rVV10, the best at each charge that the defect held. A relaxation stops, often at its first step in the second functional, once it is predicted to gain under 4 meV more in the first or 8 meV in the second, and that gain is counted. One that runs out of steps may have up to 50 meV left. The size correction (after Kumagai and Oba) uses a static permittivity of 8.5 to 8.7 by axis.", "At a charge of 0 or above, the vacancy's holes can bond the anions around it in many ways. So further starting structures brought those anions together, or moved one towards the empty site. The most promising new structures, if any, were also relaxed in r²SCAN+rVV10, and count where it finds them clearly lower. A still lower one isn't ruled out.", "The remaining notes are on the crystal's structure and ground state.", "The gap in r²SCAN+rVV10 is typically 20 to 30% too narrow, by our tests.", "With spin–orbit coupling a gap in r²SCAN+rVV10 is usually too narrow, so it needn't be nearer the real one than the gap without."], "caution": "Some of these results are doubtful; see the notes after them.", "structure": {"cell": {"a": 4.584, "c": 7.483}, "sites": [["Mg", "1a", 0, 0, 0], ["Cd", "1b", "1/3", "2/3", 0.4951], ["Te", "1a", 0, 0, 0.6266], ["Te", "1b", "1/3", "2/3", 0.1175]], "relaxed_in": "r²SCAN+rVV10", "starting_structure": "a calculated one from the Alexandria database"}, "values": {"host_band_gap_eV": 2.22, "stable_charges": null, "transition_levels": [{"charges": "0/-1", "above_valence_band_eV": null, "below_conduction_band_eV": null}, {"charges": "-1/-2", "above_valence_band_eV": 1.05, "below_conduction_band_eV": 1.17, "kind": "hole localised at the defect"}], "formation_energy_with_fermi_level_at_valence_band_top_eV": {"+2": 1.59, "0": null, "-1": 2.5, "-2": 3.55}, "formation_energy_with_fermi_level_in_mid_gap_eV": 1.33, "growth_for_these_energies": {"favours_the_defect": "most", "chemical_potentials_from_elements_at_0_K_eV": {"Mg": -1.97}, "in_equilibrium_with": ["solid MgTe from the Materials Project", "solid MgTe₂ from the Materials Project"]}, "opposite_growth": {"chemical_potentials_from_elements_at_0_K_eV": {"Mg": -1.02}, "in_equilibrium_with": ["elemental Cd", "solid CdTe from the Materials Project", "solid MgTe from the Materials Project"], "adds_to_formation_energy_eV": 0.94}, "unpaired_electrons": {"-1": 1, "-2": 0}, "capture_of_a_carrier": {"charge_before": -1, "captures": "electron", "zero_phonon_line_eV": 1.17, "relaxation_energy_eV": 0.39, "mean_phonon_energy_meV": 20, "huang_rhys_factor": 18.9, "classical_barrier_to_nonradiative_capture_eV": 0.4, "emission_peak_if_radiative_eV": 0.78, "emission_width_at_300_K_eV": 0.34}}, "ground_state": {"method": "r²SCAN+rVV10", "program": "our DFT code", "energy_above_hull_meV_per_atom": 4, "magnetic_order": "none"}, "notes_on_the_results": {"notes": ["Aligned by the mean electrostatic potential, HSE06's valence-band top lies 0.24 eV below r²SCAN+rVV10's, and its conduction-band bottom 0.14 eV above r²SCAN+rVV10's, whose gap is 1.84 eV with the supercell's settings. These values leave out spin–orbit coupling, which narrows the ground state's gap by 0.25 eV. Unless it is said below, a deep level stays put while those edges move, so its depth changes by that edge's shift.", "The level (0/−1) isn't given: a further hole may well be held like the one before it, but this method can't show how deeply. At the level (−1/−2) the hole is localised on a single Te (one with 1 Cd and 2 Mg neighbours). Its energy is taken from the orbital that it empties, in the distorted cell with that orbital filled, since r²SCAN would spread it out, and moves with the valence-band top from r²SCAN to HSE06.", "At a charge of −2, its 4 nearest Te (at first 2.79 Å away) move about 0.2 Å inwards. At a charge of +2, one Te atom nearby moves 3.2 Å, into the empty site, and then has 3 Te at 2.96 Å. At a charge of −1 the defect has the localised hole. 71% of its orbital is on one Te. The Te's 2 bonds to Mg, of 2.73 Å, lengthen by 0.11 Å, and its bond to Cd, of 2.76 Å, lengthens by 0.12 Å. The Te moves 0.40 Å relative to those neighbours.", "These energies put the crystal 4 meV per atom above its competing phases of other formulas, which is within the functional's error, so it is taken as level with them, which narrows the chemical potentials' range or fixes them.", "At a charge of −1 the defect can capture an electron from the conduction-band bottom, which frees 1.17 eV. The atoms then move, by 6.4 amu^½ Å in mass-weighted distance, and give 0.39 eV to phonons, so the emission peaks at 0.78 eV. Of that relaxation, 0.08 eV is the correction for the cell's size, mostly for the ions' polarisation beyond it. The motion and its forces are only those within the cell. By the forces that set off that motion, the phonons' mean energy is 20 meV, and so the Huang–Rhys factor is 19. That makes the band 0.21 eV wide at half its height in the cold, and 0.34 eV at 300 K. The two states' parabolas cross 0.40 eV up, which is the classical barrier to capture without light. Any error in HSE06's gap passes into these energies. Stiff modes rule the phonons' mean energy, so the Huang–Rhys factor is a lower bound. In our tests in GaN, this method's emission peaks were 0.15 to 0.9 eV too low.", "These further numbers aren't settled. A state at a charge of 0 isn't counted, since this method can't put a further, loosely held hole on the same footing as the trapped first one. If it is counted, then by r²SCAN+rVV10's own states, at +4, +3, +2, +1, 0, −1 and −2, without the trapped one, (+2/0) lies 0.41 eV above the valence-band top, and (0/−1) lies 0.55 eV above the valence-band top. A carrier in a wide orbital is counted from its band edge there, and moves with it from r²SCAN to HSE06. The energy of so spread a hole depends on the cell. At its one k-point, the perfect crystal's highest filled level lies 0.17 eV below the valence-band top.", "Whether a charge more positive than 0 is stable isn't known, since that turns on an energy that this method can't give.", "These numbers aren't settled, and are only for information. The charges that came out stable are +2, −1 and −2. With the Fermi level at the valence-band top, the formation energy came out at 2.35 eV or less at a charge of 0. A bound isn't a run's energy, but that of the next charge with a weakly bound carrier added. Counted from the valence-band top, the runs put the level (+2/−1) at 0.30 eV.", "With the Fermi level less than 0.45 eV below the conduction-band bottom its energy is below zero, so it would form until it had pushed the Fermi level back.", "At a charge of +2 it has in effect become Te on Mg's site beside a vacancy of Te. No barrier to that change was calculated, so a plain vacancy may persist, with other levels. Only the nearest neighbours are listed, so longer bonds may be left out.", "Another form of this crystal is 1 meV per atom lower, so this one may be unstable to a distortion that this supercell can't hold."]}, "run_times": {"this_property": ["Our DFT code, r²SCAN single point, 2 runs (4 atoms): 5 s (75 k-points) and 7 s (320 k-points) on 4 vCPUs (AMD EPYC).", "Our DFT code, r²SCAN single point with band energies, 3 runs (4 atoms): from 5 s (75 k-points, bands at 7 k-points) to 9 s (75 k-points, bands at 68 k-points) on 4 vCPUs (AMD EPYC), summing to 22 s.", "Our DFT code, HSE06 single point with band energies (4 atoms, 75 k-points, bands at 1 k-point): 17 s on 16 vCPUs (AMD EPYC).", "Our DFT code, r²SCAN DFPT Γ-point phonons, permittivity and Born charges with their ground state (4 atoms, 144 k-points, further k-points of its own for the field's response): 69 s on 4 vCPUs (AMD EPYC).", "pydefect, finite-size charge corrections, 43 runs: 2 to 4 s each on 4 vCPUs, summing to 2.0 min.", "Its runs, timed or not, include those on the perfect crystal, and any on an element, but not those behind its hull of competing phases."]}}